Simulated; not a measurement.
{"material": "amorphous SiO₂/largely crystalline HfO₂ with an oxide layer of 50% Ce and 50% Zr", "family": "dipole layers between amorphous silica and largely crystalline hafnia", "design": {"dopant": "Ce", "codopant": "Zr", "share": 50}, "added_cations_1e14_per_cm2": {"Ce": 3.63, "Zr": 3.63}, "method": "Learned potentials made this structure. NEP89 quenched the two films, and PET-MAD relaxed them, and then, with every mass set to 25 u, melted the middle of the stack at 5000 K, held it at 3200 K for 4.5 ps, cooled it to 1400 K in 9 ps and then to 100 K, and relaxed it. r²SCAN at 500 eV (PAW, Γ point, dipole correction) then relaxed it for up to 12 steps, towards 0.12 eV/Å. Atoms tagged 0 stayed where the potentials put them, and those tagged 2 moved as one body. The undoped stacks' and crystalline oxides' values were calculated beforehand in the DFT code, with the same PAW files. A threshold shift is the vacuum step of a blank, which is the same stack with a layer of HfO₂, less this stack's.", "check_against_measurements": "This method missed its check: for six elements, differences between mean shifts were 0.32 V off, where 0.25 was allowed and predicting no change gives 0.44. That supports a large change's direction, and not its size. The other quantities are unchecked. No measured shift was compared for Ce. No measured shift was compared for Zr.", "limits": "There is no silicon channel, gate metal or fixed charge, and the layer was put at the interface by hand. The potentials have no explicit long-range electrostatics. PET-MAD's energies favour large dipoles more than r²SCAN's do, so it probably exaggerates differences between layers. The slab's free faces can set its gap. The melt's height is fixed by an assumed volume for each oxide, which the added thickness mostly repeats.", "note": "This is one small glass. Its step scatters from glass to glass by 0.6 to 1.2 V, depending on the layer, so only the mean of many is a prediction. A state's shares are as the DFT code divides it among the atoms, and another division would give other shares.", "zero_of_the_shifts": "The blank only adds HfO₂ to HfO₂, which should shift nothing, yet its vacuum step lies 0.26 ± 0.05 V from that of the stack with no layer, for an unknown cause. So the zero of these shifts is unsure by about that much, and those from the blank were mostly more negative than the measured ones.", "threshold_shift_of_all_cells_V": {"mean": -0.404, "standard_error": 0.06, "cells": 124, "mean_from_the_stack_with_no_layer": -0.144}, "r2SCAN": {"vacuum_step_hafnia_less_silica_eV": -1.252, "slab_gap_eV": 1.815, "highest_filled_state_shares": {"O": 0.96, "Si": 0.0, "Hf": 0.04, "Ce": 0.0, "Zr": 0.0}, "lowest_empty_state_shares": {"O": 0.03, "Si": 0.0, "Hf": 0.0, "Ce": 0.97, "Zr": 0.0}, "threshold_shift_V": -0.273, "largest_force_left_eV_per_angstrom": 0.103, "dopants": {"Ce": {"effective_coordination_number": 4.42, "oxygen_bond_angstrom": 2.18, "share_of_its_oxygens_on_Si": 0.44, "share_of_its_oxygens_on_Hf": 0.31}, "Zr": {"effective_coordination_number": 5.43, "oxygen_bond_angstrom": 2.075, "share_of_its_oxygens_on_Si": 0.21, "share_of_its_oxygens_on_Hf": 0.68}}, "Si_O_Si_bridges": 41, "oxygens_on_one_Si": 14, "O_O_bonds": 0}, "structure_from_the_learned_potentials": {"cell_angstrom": [10.5, 10.5, 29.0], "elements": "O Si Si O O O Si O O O O Si O Si Si O Si Si O O O Si Si O O O O O O O O O Si O O O Si Si O O O Si O O O O Si O Si O Si O O O O Si O O Si Si O O Si Si O O Si O Si O O O Hf O O Hf O O Hf O O O Hf Hf Hf O O Hf O O Hf O O Hf O O O Hf O O O O O O Hf Hf O O O O O O O O O O O Hf Hf O O O O O O Hf Hf O O Hf O O Hf Hf Hf O O O O Hf O Hf Hf Hf O Ce O O O O O Ce Zr Ce Zr Zr O O O O O O O O O Ce Zr O", "tags": "110111100111101011111011101101111001010000000011000001100111110010010000122122112221122122111222111111122111211212221221112122122211222221111221111111111111111111111111", "positions_angstrom": [[1.415, 2.466, 9.494], [1.951, 8.232, 9.213], [0.545, 3.571, 8.634], [2.861, 4.281, 11.846], [10.412, 4.523, 9.719], [1.97, 1.267, 18.316], [4.0, 0.447, 13.684], [4.433, 6.752, 5.047], [5.133, 9.379, 5.542], [9.003, 9.732, 10.375], [4.815, 5.45, 9.27], [9.668, 5.638, 10.588], [7.47, 8.361, 12.676], [8.955, 9.348, 6.683], [6.14, 7.444, 12.522], [5.259, 4.156, 5.102], [10.412, 9.382, 11.109], [8.839, 8.454, 13.576], [2.546, 0.233, 14.347], [4.914, 1.884, 9.772], [8.651, 4.853, 11.622], [8.358, 6.497, 7.937], [4.316, 9.409, 11.013], [3.885, 0.098, 12.061], [5.598, 9.894, 10.168], [4.256, 7.725, 7.484], [8.876, 6.556, 9.49], [0.27, 6.151, 11.637], [6.817, 6.023, 7.86], [7.42, 4.934, 15.574], [10.072, 8.867, 12.581], [2.464, 3.692, 17.369], [5.8, 0.671, 9.199], [9.848, 2.943, 7.659], [9.446, 10.3, 7.897], [5.764, 6.864, 13.966], [4.066, 5.213, 5.481], [0.528, 1.762, 10.737], [5.896, 3.523, 7.513], [5.955, 1.586, 5.587], [10.474, 4.151, 5.37], [6.244, 3.152, 5.967], [1.408, 8.662, 7.72], [2.59, 8.597, 5.479], [10.284, 9.016, 5.758], [8.441, 7.936, 7.257], [7.049, 4.754, 11.398], [9.588, 1.694, 9.988], [6.064, 0.06, 6.201], [7.864, 3.404, 5.78], [1.165, 8.214, 6.187], [2.559, 4.74, 5.033], [1.379, 4.453, 7.536], [7.37, 0.992, 9.117], [0.878, 0.212, 11.093], [1.242, 4.994, 5.984], [0.971, 6.608, 6.016], [2.522, 6.704, 9.081], [0.222, 8.548, 17.775], [8.85, 0.429, 9.294], [0.153, 7.301, 16.805], [6.915, 4.172, 9.864], [9.262, 3.897, 6.445], [3.867, 6.323, 8.274], [3.128, 9.095, 9.944], [5.434, 0.229, 7.701], [4.122, 8.143, 5.886], [0.686, 8.29, 10.198], [6.134, 4.733, 8.574], [9.126, 5.378, 7.087], [7.634, 10.082, 6.044], [3.843, 5.244, 7.08], [3.766, 2.402, 18.469], [5.512, 7.713, 22.15], [5.51, 10.436, 21.957], [0.392, 3.254, 17.316], [9.011, 7.713, 22.149], [7.263, 5.227, 23.912], [9.146, 6.154, 16.078], [1.506, 8.679, 18.811], [9.014, 10.436, 21.957], [0.261, 2.786, 23.962], [9.011, 3.934, 23.538], [9.133, 4.998, 19.836], [7.199, 2.279, 18.467], [3.76, 5.227, 23.912], [9.009, 2.462, 22.149], [3.722, 7.77, 18.308], [3.76, 8.035, 23.964], [7.261, 2.785, 23.967], [8.865, 10.276, 19.831], [0.193, 0.617, 20.268], [0.265, 6.267, 20.369], [9.013, 9.183, 23.54], [0.262, 8.035, 23.963], [0.262, 10.478, 23.914], [7.231, 9.018, 20.104], [2.019, 5.248, 19.803], [3.356, 9.507, 17.096], [7.436, 3.816, 19.847], [7.268, 6.326, 20.306], [5.693, 8.93, 18.064], [5.422, 1.0, 18.461], [0.26, 5.228, 23.912], [2.012, 3.933, 23.538], [7.36, 7.558, 18.614], [3.788, 6.436, 20.263], [0.374, 3.969, 19.292], [7.261, 10.476, 23.914], [0.631, 2.656, 12.06], [2.399, 6.21, 18.083], [9.013, 5.187, 21.954], [5.528, 3.525, 18.249], [2.012, 10.436, 21.957], [5.512, 5.187, 21.956], [5.512, 2.462, 22.151], [7.274, 1.134, 20.296], [5.512, 3.934, 23.539], [7.261, 6.598, 22.438], [8.687, 5.942, 18.176], [3.619, 3.917, 19.865], [9.363, 8.584, 18.734], [2.012, 2.461, 22.149], [5.583, 6.375, 18.294], [3.761, 2.786, 23.965], [3.761, 1.347, 22.44], [5.528, 4.962, 19.768], [7.262, 8.035, 23.966], [2.01, 5.187, 21.955], [2.012, 9.183, 23.539], [8.292, 0.47, 18.061], [3.715, 1.169, 20.289], [0.26, 6.597, 22.438], [5.512, 9.183, 23.54], [0.26, 1.347, 22.439], [2.011, 7.713, 22.147], [3.761, 10.477, 23.915], [0.522, 1.819, 15.916], [7.472, 7.466, 16.547], [2.069, 10.406, 19.823], [3.862, 1.489, 16.496], [7.26, 1.347, 22.44], [3.761, 6.598, 22.438], [5.523, 10.124, 19.904], [5.098, 10.154, 14.584], [4.191, 2.912, 11.496], [4.489, 2.018, 13.578], [4.822, 8.171, 11.902], [9.187, 7.03, 14.277], [0.3, 9.895, 16.853], [8.921, 2.898, 17.575], [8.912, 0.875, 15.845], [2.033, 0.425, 16.263], [0.914, 4.613, 12.954], [5.193, 10.452, 16.582], [2.894, 5.331, 16.164], [8.218, 2.31, 14.392], [0.093, 4.697, 16.047], [4.722, 4.598, 15.653], [6.684, 1.538, 16.333], [2.14, 5.399, 14.352], [6.239, 3.779, 12.39], [8.67, 9.657, 14.66], [3.998, 7.056, 16.323], [3.787, 9.127, 19.9], [6.374, 3.144, 14.73], [5.884, 6.346, 15.832], [6.457, 6.244, 11.477]]}, "structure_after_r2SCAN": {"cell_angstrom": [10.5, 10.5, 29.0], "elements": "O Si Si O O O Si O O O O Si O Si Si O Si Si O O O Si Si O O O O O O O O O Si O O O Si Si O O O Si O O O O Si O Si O Si O O O O Si O O Si Si O O Si Si O O Si O Si O O O Hf O O Hf O O Hf O O O Hf Hf Hf O O Hf O O Hf O O Hf O O O Hf O O O O O O Hf Hf O O O O O O O O O O O Hf Hf O O O O O O Hf Hf O O Hf O O Hf Hf Hf O O O O Hf O Hf Hf Hf O Ce O O O O O Ce Zr Ce Zr Zr O O O O O O O O O Ce Zr O", "tags": "110111100111101011111011101101111001010000000011000001100111110010010000122122112221122122111222111111122111211212221221112122122211222221111221111111111111111111111111", "positions_angstrom": [[1.419, 2.46, 9.491], [1.948, 8.229, 9.201], [0.545, 3.571, 8.634], [2.797, 4.325, 11.805], [10.433, 4.512, 9.752], [1.834, 1.232, 18.209], [3.885, 0.473, 13.594], [4.433, 6.752, 5.047], [5.133, 9.379, 5.542], [8.996, 9.73, 10.356], [4.812, 5.44, 9.269], [9.633, 5.627, 10.577], [7.428, 8.334, 12.552], [8.955, 9.348, 6.683], [6.094, 7.42, 12.453], [5.259, 4.156, 5.102], [10.403, 9.375, 11.09], [8.764, 8.433, 13.496], [2.424, 0.258, 14.238], [4.918, 1.916, 9.74], [8.631, 4.809, 11.61], [8.358, 6.497, 7.937], [4.302, 9.412, 10.958], [3.825, 0.095, 11.984], [5.605, 9.929, 10.169], [4.256, 7.725, 7.484], [8.863, 6.55, 9.488], [0.189, 6.202, 11.632], [6.817, 6.023, 7.86], [7.297, 4.922, 15.497], [10.038, 8.885, 12.569], [2.32, 3.659, 17.239], [5.809, 0.692, 9.188], [9.848, 2.943, 7.659], [9.446, 10.3, 7.897], [5.702, 6.88, 13.908], [4.066, 5.213, 5.481], [0.529, 1.745, 10.725], [5.896, 3.523, 7.513], [5.955, 1.586, 5.587], [10.474, 4.151, 5.37], [6.244, 3.152, 5.967], [1.408, 8.662, 7.72], [2.59, 8.597, 5.479], [10.284, 9.016, 5.758], [8.441, 7.936, 7.257], [7.029, 4.706, 11.375], [9.586, 1.697, 9.994], [6.064, 0.06, 6.201], [7.864, 3.404, 5.78], [1.165, 8.214, 6.187], [2.559, 4.74, 5.033], [1.379, 4.453, 7.536], [7.377, 1.012, 9.102], [0.88, 0.196, 11.058], [1.242, 4.994, 5.984], [0.971, 6.608, 6.016], [2.522, 6.7, 9.083], [0.08, 8.531, 17.668], [8.851, 0.436, 9.286], [0.017, 7.268, 16.717], [6.93, 4.148, 9.837], [9.262, 3.897, 6.445], [3.867, 6.323, 8.274], [3.134, 9.121, 9.872], [5.434, 0.229, 7.701], [4.122, 8.143, 5.886], [0.693, 8.285, 10.196], [6.134, 4.733, 8.574], [9.126, 5.378, 7.087], [7.634, 10.082, 6.044], [3.843, 5.244, 7.08], [3.619, 2.38, 18.367], [5.352, 7.679, 22.05], [5.351, 10.403, 21.857], [0.244, 3.254, 17.194], [8.852, 7.679, 22.049], [7.104, 5.193, 23.812], [9.021, 6.136, 15.985], [1.366, 8.671, 18.698], [8.854, 10.402, 21.858], [0.101, 2.752, 23.862], [8.852, 3.9, 23.439], [8.992, 4.974, 19.737], [7.061, 2.249, 18.37], [3.601, 5.194, 23.812], [8.85, 2.428, 22.049], [3.568, 7.76, 18.209], [3.601, 8.002, 23.864], [7.101, 2.751, 23.867], [8.717, 10.248, 19.738], [0.042, 0.596, 20.163], [0.11, 6.248, 20.265], [8.853, 9.149, 23.44], [0.102, 8.001, 23.863], [0.103, 10.444, 23.814], [7.088, 8.99, 20.008], [1.869, 5.238, 19.708], [3.218, 9.486, 16.967], [7.3, 3.789, 19.738], [7.122, 6.296, 20.205], [5.549, 8.897, 17.972], [5.268, 0.972, 18.366], [0.101, 5.194, 23.812], [1.852, 3.899, 23.438], [7.225, 7.535, 18.524], [3.632, 6.423, 20.159], [0.233, 3.963, 19.167], [7.102, 10.442, 23.814], [0.657, 2.612, 12.063], [2.26, 6.191, 17.982], [8.854, 5.153, 21.854], [5.387, 3.495, 18.152], [1.853, 10.402, 21.857], [5.352, 5.153, 21.856], [5.352, 2.428, 22.051], [7.121, 1.103, 20.197], [5.352, 3.9, 23.439], [7.101, 6.564, 22.338], [8.55, 5.919, 18.076], [3.462, 3.904, 19.742], [9.226, 8.572, 18.631], [1.852, 2.428, 22.049], [5.457, 6.331, 18.184], [3.602, 2.752, 23.865], [3.602, 1.313, 22.34], [5.389, 4.934, 19.662], [7.102, 8.001, 23.866], [1.851, 5.153, 21.856], [1.852, 9.149, 23.44], [8.157, 0.45, 17.973], [3.56, 1.151, 20.19], [0.101, 6.563, 22.338], [5.353, 9.15, 23.44], [0.1, 1.313, 22.339], [1.851, 7.68, 22.047], [3.602, 10.443, 23.815], [0.385, 1.795, 15.826], [7.347, 7.456, 16.458], [1.921, 10.391, 19.729], [3.727, 1.469, 16.393], [7.101, 1.314, 22.34], [3.601, 6.564, 22.338], [5.381, 10.097, 19.808], [4.991, 10.194, 14.492], [4.116, 2.953, 11.417], [4.34, 2.054, 13.477], [4.787, 8.146, 11.814], [9.092, 6.999, 14.183], [0.157, 9.866, 16.729], [8.78, 2.869, 17.463], [8.792, 0.833, 15.759], [1.899, 0.407, 16.16], [0.844, 4.629, 12.892], [5.057, 10.428, 16.496], [2.775, 5.325, 16.086], [8.091, 2.277, 14.324], [-0.05, 4.666, 15.897], [4.594, 4.584, 15.556], [6.548, 1.512, 16.248], [2.038, 5.456, 14.278], [6.186, 3.718, 12.33], [8.513, 9.604, 14.596], [3.878, 7.046, 16.233], [3.637, 9.119, 19.788], [6.249, 3.12, 14.682], [5.762, 6.332, 15.774], [6.419, 6.186, 11.454]]}, "run_times": ["melt and quench of 2 cells with the learned potential PET-MAD, 64 runs (168 atoms): 3,961 to 6,236 s each on 4 vCPUs (AMD EPYC, Intel Xeon).", "r²SCAN relaxation, 126 runs (168 atoms): 419 to 7,261 s each on 16 vCPUs (AMD EPYC, Intel Xeon).", "HSE06 single point, 4 runs (168 atoms): 572 to 2,660 s each on 16 vCPUs (AMD EPYC, Intel Xeon).", "r²SCAN relaxation, with no result as it passed its time limit: 21,604 s on 16 vCPUs (AMD EPYC)."]}